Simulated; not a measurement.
{"title": "A matched pair for the selective deposition of TiO₂: TiCl₄, with SiMe₂(NMe₂)₂ as the inhibitor, on TiN(100) and on SiO₂", "precursor": "TiCl₄ [titanium tetrachloride]", "inhibitor": "SiMe₂(NMe₂)₂ [bis(dimethylamino)dimethylsilane]", "co-reactant": "H₂O [water]", "series": ["Selective deposition: each precursor, after SiMe₂(NMe₂)₂ [bis(dimethylamino)dimethylsilane], on two surfaces. The first is bare TiN(100), and the second is amorphous SiO₂ with 4.1 OH per nm²", "Selective deposition: TiCl₄ [titanium tetrachloride], after each inhibitor, on two surfaces. The first is bare TiN(100), and the second is amorphous SiO₂ with 4.1 OH per nm²"], "method": "Plane-wave PAW DFT, on periodic slabs. Learned potentials quenched any glass and proposed the poses and paths, and r²SCAN+rVV10 refined the lowest, so it gives the structures, bond lengths and charges. The other functionals' energies are single points on those structures, with hybrids only where the slab has a gap. A lower pose or path may exist, and only a few sorts of first reaction were searched. On a layer those were up to three sorts at what is left of the surface, and one attack on the inhibitor.", "known_errors": "Such calculations failed our test of whether they predict a measured selectivity. A kinetic rule, which we fixed beforehand, turned their energies into a call of growth on one surface, on the other, or with no selectivity. It was right for 22 of 50 published cases (44%), where always saying “no selectivity” is right for 25. Of the 25 selective cases it got 6 and had 3 backwards, and it called 9 of the other 25 selective. Where all the functionals agreed it was right for 19 of 38. On 24 further cases it got 11, as does that same guess. This tests the slabs, the energies and that rule together, and says nothing of any one energy's accuracy. The simpler comparisons of rates that are given here weren't tested themselves, and neither they nor the methods' agreement should be read as a forecast of whether or where a film grows. Each surface is one small, ideal patch, which is taken to stay as it is. A rate is that of the most reactive site that was found, however scarce, so a face with few such sites can seem as reactive as one with many. Steps, grain boundaries, dirt, later reactions, the precursor's decomposition in the gas and the growth of nuclei are left out, so a ratio of first steps' rates isn't a film's selectivity. This method's transition states missed our check against measurements: r²SCAN+rVV10 put 18 of 19, mostly of small molecules on silicon and metals, lower against the gas than experiments do, and was off by 0.38 eV on average (76% of their mean size, or 3.7 decades in a rate at 250 °C), and rev-vdW-DF2 by 0.30 eV (59%). A second check judged r²SCAN+rVV10's mean errors by pass marks that we fixed beforehand. Its measurements are mostly of small molecules, and its desorptions mostly of weakly bound ones, near 200 K. The 55 free-energy barriers to desorption from metals were 22% off, mostly too high, which passes, but is no better than guessing one value for all (rev-vdW-DF2 was 30% off, mostly too low, and misses). Without Au and Ag r²SCAN+rVV10's error is 32%, which would miss. The 31 on bare oxides and graphite were 18% off, which passes (rev-vdW-DF2 was 29% off, and misses). The 20 prefactors of desorption were 1.5 decades off, mostly too high, which only just passes, but is no better than guessing one value for all. The 16 free-energy barriers to a first reaction on metals were 26% off, mostly too low, which misses (rev-vdW-DF2 was 26% off, mostly too low, and misses). The 14 free-energy barriers to a layer's decomposition on metals were 51% off, mostly too high, which misses, and is no better than guessing one value for all (rev-vdW-DF2 was 50% off, and misses). The worst was four times too high, in a perfect layer that left its fragments no free site, and 3 more layers gave no value. The 10 chances that a precursor reacts at a collision were 4.2 decades off, too high in 8, which misses, and is no better than guessing one value for all (rev-vdW-DF2 was 4.0 decades off, too high in 8, and misses). About half of those references are our estimates from the dose that saturates a face, whereas the calculation is for its best site. The 12 chances that H₂ or CH₄ reacts at a collision with a metal were 1.6 decades off, too high in 12, which passes (rev-vdW-DF2 was 1.0 decades off, too high in 10, and passes). The 43 full layers' densities were 27% off, which misses. On metals the outcome was right for 42 of 43 molecules that react on heating, and 18 of 27 that leave whole, which misses. Another 5 of its slowest cases hadn't ended. No rate was checked for a precursor of Mo, Ru or Hf, on a native oxide, or for any precursor on a layer. The SiO₂ slab isn't in its lowest form. The values here count from the slab as it was prepared, unless they say otherwise.", "definitions": "Energies are electronic ones, in eV, with no zero-point term. A binding energy, a top and a reaction energy count from the surface and the molecule apart, and are negative where they lie lower. A reaction's top is its highest saddle, or what stands in for one, and its products may lie higher still. Its barrier is that top above the whole molecule's bound state, as it's given. No barrier was searched between that state and the gas or a path's start, so the desorption barrier is taken as the binding's size. A reaction's values are those of the site where its path was followed, and its product may lie lower at another. A table of the fastest reaction's rates takes each method's own fastest at each temperature. But on a layer each reaction's way in from the gas was followed too, and gives the top where it's the harder step. A layer's loss counts from the intact layer, with any co-reactant apart. It's that of one of the better-held molecules, so a weaker one may go sooner, and the last ones later. A method that has no value for it is given r²SCAN+rVV10's in the fates. Those and the uptakes are a freshly dosed layer's, before any co-reactant. A star marks what is bound to the surface, and ·H a molecule or ligand that has taken up a hydrogen.", "rates": {"about": "Rates are by transition-state theory, from each named method's energies on r²SCAN+rVV10's structures, with a value for each temperature. The spread is the range of the methods' logarithms. rev-vdW-DF2 and optB88-vdW are close kin, so their agreement shows little. Gases are ideal, with their translation, rigid rotation, symmetry number and spin. Calculated vibrations are r²SCAN+rVV10's harmonic ones, of the whole molecule and of the surface's light atoms that it engages. A small imaginary one counts as real, and any under 50 cm⁻¹ is raised to that. Vibrations from the clean face are r²SCAN+rVV10's harmonic ones for the same sort of state without the inhibitor, so they leave out any entropy that crowding takes. Estimated vibrations come from a rule of ours, which turns a gas's rigid motions into soft vibrations and is fitted to calculated ones, so their prefactors are only typical ones. On 919 calculated states, most of them outside that fit, it misses the free energy's thermal part by 12% on average (about 13-fold in a rate at 280 °C), and by far more with bulky ligands, so it's shifted to match a like calculated state where there is one. Every site is taken to cover 0.2 nm², to match the calculated one, to ignore its neighbours and to trap each molecule that strikes it while it's empty. Desorption follows from that by detailed balance. “At once” marks a constant over kT/h, about 10¹³ s⁻¹, where this theory fails and no spread is given. A reaction's rate is how fast an unreacted site is converted for good, if that were its only reaction. A product can fall back until its by-product leaves, or until a further step uses it up, which is assumed to take a second. Only the time that a site spends unreacted is counted, so a rate can exceed that step's. A layer's group that leaves as a molecule counts as lost only once it's in the gas. An H atom that splits off an arriving molecule on a metal is assumed not to return. The rate includes the wait for a molecule, so it can't exceed the collisions, and methods that all reach that limit may still differ on the barrier. Tunnelling, other conformers and a weakly bound molecule's free gliding are left out, so the spread isn't the whole error. These are single steps on an ideal face, and not rates of growth.", "celsius": [150, 250, 350], "pressures_Pa": {"precursor": 10, "inhibitor": 100, "co-reactant": 100}}, "surfaces": {"TiN(100)": {"is": "bare TiN(100)", "work_function_eV": {"r²SCAN+rVV10": 2.79}}, "SiO₂": {"is": "amorphous SiO₂ with 4.1 OH per nm²", "note": "This is one patch of 1.5 nm² of one glass, whose sites differ from each other and from other patches'. It has strained small rings, and hollows about 5 Å deep.", "slab's_band_edges_from_the_vacuum_eV": {"r²SCAN+rVV10": {"highest_filled": -8.15, "lowest_empty": -1.93}, "HSE06-D3(BJ)": {"highest_filled": -9.09, "lowest_empty": -1.75}}}}, "precursor_on_the_clean_surfaces": {"TiN(100)": {"cell": "1.16 nm², 104 atoms before the gas, 3×3 k-points and 510 eV", "whole_molecule": {"held_by": "1 bond between its Ti and the face's N and 4 bonds between its Cl and the face's Ti", "shortest_distances_Å": {"its Ti to the face's N": 1.95, "its Cl to the face's Ti": 2.5}, "its_most_stretched_bond": "Ti–Cl, by 10%", "bader_charge_of_the_bound_molecule_e": -0.97, "binding_energy_eV": {"r²SCAN+rVV10": -4.39, "rev-vdW-DF2": -3.84, "optB88-vdW": -4.01, "spread": "0.55 eV (13%)"}, "vibrations": "calculated", "desorption": {"log10_prefactor_per_second_at_250_C": 18.5, "log10_rate_constant_per_second": {"r²SCAN+rVV10": [-32.5, -22.7, -16.1], "rev-vdW-DF2": [-25.9, -17.4, -11.7], "optB88-vdW": [-27.9, -19.0, -13.0], "spread": [6.6, 5.3, 4.4]}}}, "fastest_reaction_by_r²SCAN+rVV10_at_250_C": {"equation": "TiCl₄ → TiCl₃* + Cl*", "doubts": ["Some of these results are doubtful; see the notes after them."], "sort": "scission of its Ti–Cl bond", "lengths_at_its_top_Å": {"Ti–Cl, parting": 3.87}, "bader_charge_of_the_gas's_atoms_at_its_end_e": -1.14, "barrier_eV": {"r²SCAN+rVV10": 1.26, "rev-vdW-DF2": 1.23, "optB88-vdW": 1.2, "spread": "0.06 eV (5%)"}, "top_eV": {"r²SCAN+rVV10": -3.12, "rev-vdW-DF2": -2.61, "optB88-vdW": -2.8, "spread": "0.51 eV (16%)"}, "reaction_energy_eV": {"r²SCAN+rVV10": -3.37, "rev-vdW-DF2": -2.76, "optB88-vdW": -2.97, "spread": "0.61 eV (18%)"}, "vibrations": "calculated", "log10_prefactor_per_second_at_250_C": 13.4, "notes_on_the_results": {"doubts": ["By r²SCAN+rVV10 at 250 °C its product mostly falls back, so its rate rests on the assumed further step, and would be higher if that is quicker."]}}, "log10_rate_of_the_fastest_reaction_per_site_per_second": {"r²SCAN+rVV10": [-10.8, -8.5, -6.9], "rev-vdW-DF2": [-11.6, -9.2, -7.5], "optB88-vdW": [-11.1, -8.7, -7.1], "spread": [0.8, 0.7, 0.6]}}, "SiO₂": "It isn't given here."}, "inhibitor_on_the_clean_surfaces": {"TiN(100)": {"cell": "1.16 nm², 104 atoms before the gas, 3×3 k-points and 510 eV", "whole_molecule": {"held_by": "2 bonds between its N and the face's Ti", "shortest_distances_Å": {"its N to the face's Ti": 2.5}, "its_most_stretched_bond": "Si–N, by 4%", "bader_charge_of_the_bound_molecule_e": -0.07, "binding_energy_eV": {"r²SCAN+rVV10": -1.43, "rev-vdW-DF2": -1.17, "optB88-vdW": -1.4, "spread": "0.26 eV (18%)"}, "vibrations": "calculated", "desorption": {"log10_prefactor_per_second_at_250_C": 20.5, "log10_rate_constant_per_second": {"r²SCAN+rVV10": [4.8, 7.8, 9.8], "rev-vdW-DF2": [7.9, 10.3, 11.9], "optB88-vdW": [5.2, 8.2, 10.1], "spread": [3.1, 2.5, 2.1]}}}, "fastest_reaction_by_r²SCAN+rVV10_at_250_C": {"equation": "SiMe₂(NMe₂)₂ → SiMe₂(NMe₂)* + NMe₂*", "doubts": ["Some of these results are doubtful; see the notes after them."], "sort": "scission of its Si–NMe₂ bond", "lengths_at_its_top_Å": {"Si–N, parting": 2.28}, "bader_charge_of_the_gas's_atoms_at_its_end_e": 0.17, "barrier_eV": {"r²SCAN+rVV10": 0.98, "rev-vdW-DF2": 0.99, "optB88-vdW": 1.02, "spread": "0.04 eV (4%)"}, "top_eV": {"r²SCAN+rVV10": -0.45, "rev-vdW-DF2": -0.18, "optB88-vdW": -0.37, "spread": "0.27 eV (60%)"}, "reaction_energy_eV": {"r²SCAN+rVV10": -1.52, "rev-vdW-DF2": -1.19, "optB88-vdW": -1.42, "spread": "0.33 eV (22%)"}, "vibrations": "calculated", "log10_prefactor_per_second_at_250_C": 11.1, "notes_on_the_results": {"doubts": ["Its reaction energy is that of a lower form of the product, to which no way was calculated."]}}, "log10_rate_of_the_fastest_reaction_per_site_per_second": {"r²SCAN+rVV10": [-0.4, -0.8, -2.6], "rev-vdW-DF2": [-2.9, -3.6, -5.2], "optB88-vdW": [-1.0, -1.6, -3.3], "spread": [2.5, 2.8, 2.6]}, "other_reactions": [{"equation": "SiMe₂(NMe₂)₂ → C₆H₁₇N₂Si* + H*, by C–H scission, with the H going to the face's N", "r²SCAN+rVV10": {"top_eV": -0.13, "reaction_energy_eV": -0.26}, "notes_on_the_results": {"doubts": ["At 250 °C its product mostly falls back."]}}, {"equation": "SiMe₂(NMe₂)₂ → C₆H₁₇N₂Si* + H*, by C–H scission, on the face's metal atoms", "r²SCAN+rVV10": {"top_eV": 0.14, "reaction_energy_eV": -1.25}}]}, "SiO₂": {"cell": "1.45 nm², 101 atoms before the gas, 1×1 k-points and 540 eV", "whole_molecule": {"held_by": "2 hydrogen bonds between its N and the face's H", "shortest_distances_Å": {"its N to the face's H": 1.6}, "bader_charge_of_the_bound_molecule_e": 0.17, "binding_energy_eV": {"r²SCAN+rVV10": -1.3, "rev-vdW-DF2": -1.23, "optB88-vdW": -1.45, "HSE06-D3(BJ)": -1.28, "ωB97M-V": -1.21, "spread": "0.24 eV (18%)"}, "vibrations": "calculated", "desorption": {"log10_prefactor_per_second_at_250_C": 20.2, "log10_rate_constant_per_second": {"r²SCAN+rVV10": [5.7, 8.5, 10.3], "rev-vdW-DF2": [6.5, 9.1, 10.9], "optB88-vdW": [3.9, 7.0, 9.1], "HSE06-D3(BJ)": [5.9, 8.6, 10.4], "ωB97M-V": [6.7, 9.3, 11.0], "spread": [2.8, 2.3, 1.9]}}}, "fastest_reaction_by_r²SCAN+rVV10_at_250_C": {"equation": "O–H* + SiMe₂(NMe₂)₂ → O–SiMe₂(NMe₂)* + HNMe₂", "sort": "exchange of its NMe₂ with the face's O–H", "lengths_at_its_top_Å": {"O–H, parting": 1.95, "H–N, forming": 1.02, "Si–O, forming": 2.2}, "barrier_eV": {"r²SCAN+rVV10": 0.5, "rev-vdW-DF2": 0.55, "optB88-vdW": 0.45, "HSE06-D3(BJ)": 0.6, "ωB97M-V": 0.35, "spread": "0.25 eV (50%)"}, "top_eV": {"r²SCAN+rVV10": -0.8, "rev-vdW-DF2": -0.68, "optB88-vdW": -0.99, "HSE06-D3(BJ)": -0.69, "ωB97M-V": -0.86, "spread": "0.31 eV (39%)"}, "desorption_barrier_of_the_by_product_eV": {"r²SCAN+rVV10": 0.41, "rev-vdW-DF2": 0.37, "optB88-vdW": 0.54, "HSE06-D3(BJ)": 0.41, "ωB97M-V": 0.45, "spread": "0.17 eV (41%)"}, "vibrations": "calculated", "log10_prefactor_per_second_at_250_C": 11.3}, "log10_rate_of_the_fastest_reaction_per_site_per_second": {"r²SCAN+rVV10": [3.6, 2.3, 1.4], "rev-vdW-DF2": [2.3, 1.2, 0.4], "optB88-vdW": [4.6, 4.1, 2.9], "HSE06-D3(BJ)": [2.3, 1.2, 0.4], "ωB97M-V": [4.4, 2.9, 1.8], "spread": [2.3, 2.9, 2.5]}}}, "inhibitor_layers": {"TiN(100)": {"form": "a layer of SiC₄H₁₂N and C₂H₆N from SiMe₂(NMe₂)₂, held by Si–N and N–Ti bonds (SiMe₂(NMe₂)₂ → SiC₄H₁₂N* + C₂H₆N*)", "molecules_in_the_cell": 2, "molecules_per_nm2": 1.1, "height_Å": 4.0, "bonds_to_the_face_of_its_largest_fragment": {"Si–N": {"for_each_molecule": 1.0, "mean_Å": 1.73}, "N–Ti": {"for_each_molecule": 1.0, "mean_Å": 2.36}}, "share_of_the_face_hidden_from_above": 0.72, "widest_opening_from_above_Å": 2.9, "widest_opening_with_one_missing_Å": 9.0, "energy_of_adding_the_first_eV": {"r²SCAN+rVV10": -1.53, "rev-vdW-DF2": -1.19, "optB88-vdW": -1.41, "spread": "0.34 eV (22%)"}, "loss_by_heat": {"equation": "C₄H₁₂NSi* → CH₃* + C₃H₉NSi*", "doubts": ["Only the scission of one of each molecule's Si–C bonds was searched. Its other bonds may part far sooner.", "Some of these results are doubtful; see the notes after them."], "top_eV": {"r²SCAN+rVV10": 1.71, "rev-vdW-DF2": 1.73, "optB88-vdW": 1.75, "spread": "0.04 eV (2%)"}, "reaction_energy_eV": {"r²SCAN+rVV10": 1.44, "rev-vdW-DF2": 1.49, "optB88-vdW": 1.44, "spread": "0.05 eV (3%)"}, "vibrations": "calculated and estimated", "log10_rate_of_crossing_its_top_per_molecule_per_second": {"r²SCAN+rVV10": [-7.1, -3.3, -0.7], "rev-vdW-DF2": [-7.4, -3.5, -0.9], "optB88-vdW": [-7.6, -3.6, -1.0], "spread": [0.5, 0.3, 0.3]}, "notes_on_the_results": {"doubts": ["By r²SCAN+rVV10 at 250 °C its product mostly falls back, so its rate of crossing is an upper limit on its decomposing by this path.", "In C₄H₁₂NSi* → CH₃* + C₃H₉NSi* nothing was followed to the gas. Its products lie where the path ended, which may be far above their lowest places. So the molecule may decompose nearly as fast as it crosses that top."]}}, "loss_by_H₂O": {"equation": "C₄H₁₂NSi* + H₂O → C₄H₁₃NOSi + H*", "doubts": ["An estimate of a top's vibrations is raised by 0.13 eV at 500 K, which is the median excess of the calculated ones in like losses.", "Some of these results are doubtful; see the notes after them."], "reaction_energy_with_the_by_product_in_the_gas_eV": {"r²SCAN+rVV10": 1.08, "rev-vdW-DF2": 0.92, "optB88-vdW": 1.06, "spread": "0.16 eV (15%)"}, "vibrations": "calculated and estimated", "notes_on_the_results": {"doubts": ["A constrained structure stands in for its transition state, so its rate is rough.", "This is of H₂O's binding. No bound state of the whole molecule was found."]}}}, "SiO₂": {"form": "a layer of SiC₄H₁₂N from SiMe₂(NMe₂)₂, held by Si–O bonds, in place of some of the face's H (SiMe₂(NMe₂)₂ + H* → SiC₄H₁₂N* + C₂H₇N)", "molecules_in_the_cell": 3, "molecules_per_nm2": 2.1, "height_Å": 3.8, "bonds_to_the_face": {"Si–O": {"for_each_molecule": 1.0, "mean_Å": 1.68}}, "share_of_the_face_hidden_from_above": 0.74, "widest_opening_from_above_Å": 4.0, "widest_opening_with_one_missing_Å": 6.1, "face's_protons_left_in_the_cell": {"O–H": 3}, "energy_of_adding_the_first_eV": {"r²SCAN+rVV10": -1.47, "rev-vdW-DF2": -1.4, "optB88-vdW": -1.56, "HSE06-D3(BJ)": -1.49, "ωB97M-V": -1.41, "spread": "0.16 eV (11%)"}, "loss_by_heat": {"equation": "C₄H₁₂NOSi* + H* → C₄H₁₃NOSi", "doubts": ["Some of these results are doubtful; see the notes after them."], "top_eV": {"r²SCAN+rVV10": 2.06, "rev-vdW-DF2": 1.89, "optB88-vdW": 1.96, "HSE06-D3(BJ)": 2.03, "ωB97M-V": 2.03, "spread": "0.17 eV (8%)"}, "reaction_energy_with_the_by_product_in_the_gas_eV": {"r²SCAN+rVV10": 2.52, "rev-vdW-DF2": 2.26, "optB88-vdW": 2.59, "HSE06-D3(BJ)": 2.54, "ωB97M-V": 2.56, "spread": "0.33 eV (13%)"}, "vibrations": "calculated", "log10_rate_per_molecule_per_second": {"r²SCAN+rVV10": [-11.2, -6.6, -3.4], "rev-vdW-DF2": [-9.2, -4.9, -2.0], "optB88-vdW": [-10.5, -5.7, -2.6], "HSE06-D3(BJ)": [-10.9, -6.3, -3.2], "ωB97M-V": [-10.9, -6.3, -3.2], "spread": [2.0, 1.7, 1.4]}, "notes_on_the_results": {"doubts": ["Another proposed path, which might be lower, came to nothing in DFT.", "A path with a saddle 0.22 eV lower was passed over, for its poorer product or its other stages.", "The layer is crowded, in that its weakest molecule gains 0.5 eV less than a lone one in r²SCAN+rVV10. Any one molecule's loss can relieve that, so a fast loss may only thin the layer."]}}, "loss_by_H₂O": {"equation": "C₄H₁₂NSi* + H₂O → C₄H₁₃NOSi + H*", "doubts": ["Some of these results are doubtful; see the notes after them."], "reaction_energy_with_the_by_product_in_the_gas_eV": {"r²SCAN+rVV10": 0.35, "rev-vdW-DF2": 0.25, "optB88-vdW": 0.52, "HSE06-D3(BJ)": 0.47, "ωB97M-V": 0.52, "spread": "0.27 eV (77%)"}, "vibrations": "calculated", "notes_on_the_results": {"doubts": ["The layer is crowded, in that its weakest molecule gains 0.5 eV less than a lone one in r²SCAN+rVV10. Any one molecule's loss can relieve that, so a fast loss may only thin the layer."]}}}}, "precursor_on_a_full_layer": {"TiN(100)": {"note": "These take the layer as given, though r²SCAN+rVV10 doesn't show it to stay at 350 °C.", "cell": "1.78 nm², with 214 atoms in the slab and its layer, 2×2 k-points and a cutoff of 510 eV", "not_searched": ["No further reaction was searched, since in the learned potential the precursor reacts freely with the face itself."], "whole_molecule": {"held_by": "bonding of its Ti to an inhibitor's N, bonding of its Ti to the face's N and bonding of its Cl to the face's Ti", "shortest_distances_Å": {"its Cl to the face's Ti": 2.44, "its Ti to the face's N": 2.1, "its Ti to an inhibitor's N": 2.09}, "height_of_its_Ti_above_the_undisturbed_layer's_highest_heavy_atom_Å": -0.7, "bader_charge_of_the_bound_molecule_e": -0.83, "binding_energy_eV": {"r²SCAN+rVV10": -3.06, "rev-vdW-DF2": -2.52, "optB88-vdW": -2.69, "spread": "0.54 eV (18%)"}, "vibrations": "estimated", "desorption": {"log10_prefactor_per_second_at_250_C": 18.2, "log10_rate_constant_per_second": {"r²SCAN+rVV10": [-17.5, -10.7, -6.1], "rev-vdW-DF2": [-11.1, -5.5, -1.7], "optB88-vdW": [-13.2, -7.2, -3.1], "spread": [6.4, 5.2, 4.4]}}}, "fastest_reaction_by_r²SCAN+rVV10_at_250_C": {"equation": "TiCl₄ → TiCl₃* + Cl*", "doubts": ["Some of these results are doubtful; see the notes after them."], "sort": "scission of its Ti–Cl bond", "lengths_at_its_top_Å": {"Ti–Cl, parting": 3.17}, "barrier_eV": {"r²SCAN+rVV10": 0.33, "rev-vdW-DF2": 0.28, "optB88-vdW": 0.26, "spread": "0.07 eV (21%)"}, "top_eV": {"r²SCAN+rVV10": -2.73, "rev-vdW-DF2": -2.24, "optB88-vdW": -2.43, "spread": "0.49 eV (18%)"}, "reaction_energy_eV": {"r²SCAN+rVV10": -3.24, "rev-vdW-DF2": -2.65, "optB88-vdW": -2.83, "spread": "0.59 eV (18%)"}, "vibrations": "from the clean face and estimated", "log10_prefactor_per_second_at_250_C": 13.1, "notes_on_the_results": {"doubts": ["By r²SCAN+rVV10 at 250 °C its product mostly falls back, so its rate rests on the assumed further step, and would be higher if that is quicker."]}}, "log10_rate_of_the_fastest_reaction_per_site_per_second": {"r²SCAN+rVV10": [2.5, 2.2, 2.0], "rev-vdW-DF2": [2.0, 1.7, 1.6], "optB88-vdW": [2.0, 1.8, 1.7], "spread": [0.5, 0.5, 0.4]}}, "SiO₂": {"cell": "1.45 nm², with 152 atoms in the slab and its layer, 1×1 k-points and a cutoff of 540 eV", "whole_molecule": {"held_by": "bonding of its Ti to the face's O, bonding of its Ti to an inhibitor's N and hydrogen bonding of its Cl to the face's H", "shortest_distances_Å": {"its Cl to the face's H": 2.4, "its Ti to an inhibitor's N": 2.53, "its Ti to the face's O": 2.18}, "height_of_its_Ti_above_the_undisturbed_layer's_highest_heavy_atom_Å": -0.5, "bader_charge_of_the_bound_molecule_e": -0.14, "binding_energy_eV": {"r²SCAN+rVV10": -0.68, "rev-vdW-DF2": -0.39, "optB88-vdW": -0.64, "HSE06-D3(BJ)": -0.65, "spread": "0.29 eV (43%)"}, "vibrations": "estimated", "desorption": {"log10_prefactor_per_second_at_250_C": 17.4, "log10_rate_constant_per_second": {"r²SCAN+rVV10": [9.6, 11.1, 12.1], "rev-vdW-DF2": ["at once", "at once", "at once"], "optB88-vdW": [10.1, 11.5, 12.5], "HSE06-D3(BJ)": [10.0, 11.4, 12.4]}}}, "fastest_reaction_by_r²SCAN+rVV10_at_250_C": {"equation": "O–H* + TiCl₄ → O–TiCl₃* + HCl", "sort": "exchange of its Cl with the face's O–H", "lengths_at_its_top_Å": {"O–H, parting": 1.42, "H–Cl, forming": 1.4, "Ti–O, forming": 1.93}, "barrier_eV": {"r²SCAN+rVV10": 0.57, "rev-vdW-DF2": 0.54, "optB88-vdW": 0.54, "HSE06-D3(BJ)": 0.63, "spread": "0.09 eV (16%)"}, "top_eV": {"r²SCAN+rVV10": -0.11, "rev-vdW-DF2": 0.15, "optB88-vdW": -0.1, "HSE06-D3(BJ)": -0.02, "spread": "0.26 eV (236%)"}, "reaction_energy_with_the_by_product_in_the_gas_eV": {"r²SCAN+rVV10": -0.17, "rev-vdW-DF2": 0.0, "optB88-vdW": -0.19, "HSE06-D3(BJ)": -0.2, "spread": "0.20 eV (118%)"}, "vibrations": "calculated and estimated", "log10_prefactor_per_second_at_250_C": 13.1}, "log10_rate_of_the_fastest_reaction_per_site_per_second": {"r²SCAN+rVV10": [1.1, 0.8, 0.6], "rev-vdW-DF2": [-2.0, -1.7, -1.5], "optB88-vdW": [0.9, 0.7, 0.5], "HSE06-D3(BJ)": [0.0, -0.1, -0.1], "spread": [3.1, 2.5, 2.1]}, "other_reactions": [{"equation": "O–[C₄H₁₂NSi]* + TiCl₄ → O–TiCl₃* + [C₄H₁₂NSi]Cl, where the inhibitor's group is in square brackets", "r²SCAN+rVV10": {"top_eV": 0.98, "reaction_energy_with_the_by_product_in_the_gas_eV": 0.12}}]}}, "precursor_on_a_layer_with_one_molecule_missing": {"TiN(100)": {"note": "These take the layer as given, though r²SCAN+rVV10 doesn't show it to stay at 350 °C.", "cell": "1.78 nm², with 187 atoms in the slab and its layer, 2×2 k-points and a cutoff of 510 eV", "not_searched": ["No further reaction was searched, since in the learned potential the precursor reacts freely with the face itself."], "whole_molecule": {"held_by": "bonding of its Ti to the face's N and bonding of its Cl to the face's Ti", "shortest_distances_Å": {"its Cl to the face's Ti": 2.51, "its Ti to the face's N": 1.95}, "height_of_its_Ti_above_the_undisturbed_layer's_highest_heavy_atom_Å": -0.9, "bader_charge_of_the_bound_molecule_e": -1.04, "binding_energy_eV": {"r²SCAN+rVV10": -4.51, "rev-vdW-DF2": -3.97, "optB88-vdW": -4.17, "spread": "0.54 eV (12%)"}, "vibrations": "estimated", "desorption": {"log10_prefactor_per_second_at_250_C": 18.2, "log10_rate_constant_per_second": {"r²SCAN+rVV10": [-34.8, -24.7, -17.8], "rev-vdW-DF2": [-28.4, -19.5, -13.4], "optB88-vdW": [-30.8, -21.4, -15.1], "spread": [6.4, 5.2, 4.4]}}}, "fastest_reaction_by_r²SCAN+rVV10_at_250_C": {"equation": "TiCl₄ → TiCl₃* + Cl*", "doubts": ["Some of these results are doubtful; see the notes after them."], "sort": "scission of its Ti–Cl bond", "lengths_at_its_top_Å": {"Ti–Cl, parting": 3.8}, "barrier_eV": {"r²SCAN+rVV10": 1.18, "rev-vdW-DF2": 1.19, "optB88-vdW": 1.16, "spread": "0.03 eV (3%)"}, "top_eV": {"r²SCAN+rVV10": -3.33, "rev-vdW-DF2": -2.78, "optB88-vdW": -3.01, "spread": "0.55 eV (17%)"}, "reaction_energy_eV": {"r²SCAN+rVV10": -3.6, "rev-vdW-DF2": -2.96, "optB88-vdW": -3.21, "spread": "0.64 eV (18%)"}, "vibrations": "from the clean face and estimated", "log10_prefactor_per_second_at_250_C": 13.1, "notes_on_the_results": {"doubts": ["By r²SCAN+rVV10 at 250 °C its product mostly falls back, so its rate rests on the assumed further step, and would be higher if that is quicker."]}}, "log10_rate_of_the_fastest_reaction_per_site_per_second": {"r²SCAN+rVV10": [-10.5, -8.3, -6.8], "rev-vdW-DF2": [-11.6, -9.2, -7.6], "optB88-vdW": [-11.0, -8.8, -7.2], "spread": [1.1, 0.9, 0.8]}}, "SiO₂": {"cell": "1.45 nm², with 135 atoms in the slab and its layer, 1×1 k-points and a cutoff of 540 eV", "whole_molecule": {"held_by": "bonding of its Ti to the face's O, bonding of its Ti to an inhibitor's N and hydrogen bonding of its Cl to the face's H", "shortest_distances_Å": {"its Cl to the face's H": 2.43, "its Ti to an inhibitor's N": 2.48, "its Ti to the face's O": 2.18}, "height_of_its_Ti_above_the_undisturbed_layer's_highest_heavy_atom_Å": -0.8, "bader_charge_of_the_bound_molecule_e": -0.14, "binding_energy_eV": {"r²SCAN+rVV10": -0.55, "rev-vdW-DF2": -0.27, "optB88-vdW": -0.51, "HSE06-D3(BJ)": -0.58, "spread": "0.31 eV (56%)"}, "vibrations": "estimated", "desorption": {"log10_prefactor_per_second_at_250_C": 17.0, "log10_rate_constant_per_second": {"r²SCAN+rVV10": [10.2, 11.5, 12.4], "rev-vdW-DF2": ["at once", "at once", "at once"], "optB88-vdW": [10.8, 12.0, 12.8], "HSE06-D3(BJ)": [9.8, 11.2, 12.1]}}}, "fastest_reaction_by_r²SCAN+rVV10_at_250_C": {"equation": "O–H* + TiCl₄ → O–TiCl₃* + HCl", "doubts": ["Its way in between the inhibitors wasn't followed all the way from the gas, and may have a higher point.", "Some of these results are doubtful; see the notes after them."], "sort": "exchange of its Cl with the face's O–H", "lengths_at_its_top_Å": {"O–H, parting": 1.16, "H–Cl, forming": 1.59, "Ti–O, forming": 1.98}, "barrier_eV": {"r²SCAN+rVV10": 0.53, "rev-vdW-DF2": 0.47, "optB88-vdW": 0.48, "HSE06-D3(BJ)": 0.57, "spread": "0.10 eV (19%)"}, "top_eV": {"r²SCAN+rVV10": -0.03, "rev-vdW-DF2": 0.2, "optB88-vdW": -0.03, "HSE06-D3(BJ)": -0.01, "spread": "0.23 eV"}, "reaction_energy_with_the_by_product_in_the_gas_eV": {"r²SCAN+rVV10": 0.14, "rev-vdW-DF2": 0.27, "optB88-vdW": 0.1, "HSE06-D3(BJ)": 0.05, "spread": "0.22 eV (157%)"}, "desorption_barrier_of_the_by_product_eV": {"r²SCAN+rVV10": 0.29, "rev-vdW-DF2": 0.21, "optB88-vdW": 0.29, "HSE06-D3(BJ)": 0.22, "spread": "0.08 eV (28%)"}, "vibrations": "estimated", "log10_prefactor_per_second_at_250_C": 13.1, "notes_on_the_results": {"doubts": ["Its saddle wasn't followed down to the reactants and the products.", "Its saddle is so flat that the precursor's and the reacting atoms' vibrations show no unstable mode, so it may be only a shoulder.", "The search met a form of the layer that lies 0.30 eV below the one that it was given, and its energies count from that."]}}, "log10_rate_of_the_fastest_reaction_per_site_per_second": {"r²SCAN+rVV10": [0.9, 0.7, 0.6], "rev-vdW-DF2": [-1.7, -1.4, -1.2], "optB88-vdW": [0.9, 0.7, 0.7], "HSE06-D3(BJ)": [0.8, 0.6, 0.6], "spread": [2.6, 2.1, 1.9]}, "other_reactions": [{"equation": "O–[C₄H₁₂NSi]* + TiCl₄ → O–TiCl₃* + [C₄H₁₂NSi]Cl, where the inhibitor's group is in square brackets", "r²SCAN+rVV10": {"top_eV": 1.27, "reaction_energy_with_the_by_product_in_the_gas_eV": 0.44}, "notes_on_the_results": {"doubts": ["The search met a form of the layer that lies 0.30 eV below the one that it was given, and its energies count from that."]}}, {"equation": "O–H* + TiCl₄ → O–TiCl₃* + HCl, at another place", "r²SCAN+rVV10": {"top_eV": 0.36, "reaction_energy_with_the_by_product_in_the_gas_eV": 0.2}, "notes_on_the_results": {"doubts": ["The search met a form of the layer that lies 0.30 eV below the one that it was given, and its energies count from that."]}}], "notes_on_the_results": {"doubts": ["The search met a form of the layer that lies 0.30 eV below the one that it was given, and its energies count from that."]}}}, "comparison": {"about": "These are calculated steps on ideal slabs, and no forecast of whether or where a film grows, even where the methods agree. A rule that we built on such steps called 22 of 50 published cases of selective deposition rightly (44%), where always saying “no selectivity” gets 25. What follows comes from the same states as the rates above. The precursor's uptake is how often an empty site gains it for at least a second. Where the bound molecule stays that long, every collision is assumed to count, less any that a calculated saddle before that state turns back. Otherwise it's the collisions times the chance of its likeliest reaction that leaves its central atom there. It has a range where a product can fall back or carry that atom off, or where the whole molecule, if it ignored its neighbours, would fill most sites but leaves within a second, as the further step that uses that state up takes a second or no time. Where r²SCAN+rVV10 has a by-product leave within that second, its calculated exit is the further step, and gives no range. By our own criterion the inhibitor stays where a lone molecule takes the layer's form within 100 s at 100 Pa, and then can't return to the gas within a second. A form that loses an H to a metal, or an acidic one to a bare metallic nitride's N or a metal's adsorbed O (whose hop to the metal is assumed), stays instead unless it's over 0.2 eV uphill in free energy, with that H adsorbed or gone as H₂ at 0.1 Pa, and always where we lack the H's energy. The layer is then taken to be complete, unless heat removes one of its molecules, or takes one over the top of a scission on a metal (other than a β hydrogen's), within a second, which may only thin it, and the precursor then has no rate. Nor has it where a form that wouldn't last crosses such a top, or loses one of two fragments other than H, sooner than it returns to the gas. Otherwise, where no form stays the surface is taken to be clean, though a few molecules may still break there, and where only another form does, whose layer wasn't calculated, the precursor has no rate. A layer is full by our own cut-off on what a further molecule gains, and a missing molecule's site is as it was before the inhibitor came. Further bonds, cross-links and reactions of a molecule's leftover ligands are left out, and only a few sorts of loss were searched. A form that has given off a by-product is assumed not to return, though on a hydroxylated oxide it might, by taking a neighbouring OH's proton.", "the_inhibitor's_fate": {"TiN(100)": {"note": "These leave out a possible way of decomposing, which wasn't searched.", "r²SCAN+rVV10": ["stays", "stays", "doesn't stay"], "rev-vdW-DF2": ["reacts too slowly to stay", "doesn't stay", "doesn't stay"], "optB88-vdW": ["stays", "stays", "doesn't stay"]}, "SiO₂": {"r²SCAN+rVV10": ["stays", "stays", "stays"], "rev-vdW-DF2": ["stays", "stays", "stays"], "optB88-vdW": ["stays", "stays", "stays"], "HSE06-D3(BJ)": ["stays", "stays", "stays"], "ωB97M-V": ["stays", "stays", "stays"]}}, "at_250_C": {"the inhibitor": "By r²SCAN+rVV10, on TiN(100) the inhibitor stays, and on SiO₂ it stays. On TiN(100) the layer may decompose far sooner than calculated, by a scission that wasn't searched. On TiN(100) each of its molecules keeps a reactive group on its Si, whose further reactions are left out. On SiO₂ one more molecule would still lower the free energy, by up to 0.5 eV, so a real layer may be denser, and may block better. On SiO₂ each of its molecules keeps a reactive group on its Si, whose further reactions are left out. By rev-vdW-DF2, on TiN(100) it doesn't stay."}}, "run_times": {"about": "Measured hours of all the calculations that this pair draws on, most of which other records share. A card is a GPU.", "programs": ["dft", "dft", "PET-MAD-S 1.6.0", "dft-python", "simple-dftd3 1.7"], "r²SCAN+rVV10": {"core_hours": 1269.14}, "rev-vdW-DF2": {"core_hours": 101.52}, "optB88-vdW": {"core_hours": 122.0}, "HSE06-D3(BJ)": {"core_hours": 27.34, "card_hours": 0.17}, "ωB97M-V": {"core_hours": 30.36, "card_hours": 0.1}, "searches, and other runs": {"core_hours": 652.66, "card_hours": 0.21}}}